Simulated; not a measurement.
{"step": "Al(C2H5)F* → Al(C2H5)* + F*", "face": "D0₂₃-ZrAl₃(110)", "about": "Part of a network of reactions for the thermal atomic layer deposition of ZrAl3 on itself. The slab was cut from the crystal at rev-vdW-DF2's lattice (a = 4.007, c = 17.296 Å), and is 8.6 Å thick, with its lowest 57% of atoms held and Al outermost. In rev-vdW-DF2 it had the lowest surface energy of 26 endings of 5 low-index faces that aren't polar, each in its smallest cell, at chemical potentials midway between those of the film's equilibria with its two neighbouring solids. In rev-vdW-DF2's tests of this slab with Cl, CO and an adatom, a finer k-mesh than the energies' moved an energy of adsorption by up to 0.03 eV (1.9%), a wider cell (where the site was the same) by 0.01 eV (0.7%), and more held layers by 0.05 eV (3.6%), where the percentages are of those energies' mean size. The film is taken to be this form of the crystal, though it may grow in another, or be amorphous.", "method": "Plane-wave PAW DFT in our DFT code. rev-vdW-DF2 made the structures and vibrations, from starts that learned potentials proposed, and r²SCAN+rVV10, optB88-vdW and RPBE are single points on those structures. optB88-vdW is close kin to rev-vdW-DF2, so their agreement shows little, and RPBE has no dispersion, so it binds large fragments too weakly. A star marks what is adsorbed. Each fragment is alone in its cell on a clean face, where a film that grows is crowded and rough. Energies are electronic, with no zero-point energy unless they say so. The slab is Al66Zr18, with its lowest 48 atoms held, in a cell of 1.47 nm² by 27.5 Å, with a dipole correction. Its k-mesh is 2×2 shifted for structures and 3×3 shifted for energies, which are extrapolated from a Gaussian smearing of 0.2 eV. Each energy had a search for lower electronic states. rev-vdW-DF2's also tested for a magnet, and the other methods have spin only where it found one. Wavenumbers are with the slab held still, so by the reduced mass the stretch of a bond to one of its atoms is too low, by up to about half where that atom is much the lighter. Reactants and products are each at their lowest found, and apart, from runs that aren't among those timed here. Atoms count as bonded within 1.22 times the sum of their covalent radii plus 0.1 Å, and hollows of different stacking aren't told apart.", "search": "The learned potential PET-MAD began 18 scans and 40 guesses with the bonds half made, and refined the lowest, which it also tried at 24 other places. Another learned potential climbed from 32 copies of the lowest tops. DFT tried 3 of the lowest paths, and a lower one may exist. Moves between sites and conformers are taken to be faster than the step. One calculator jumped between all these structures, which is the likely cause of any warning on its trajectory's energy.", "known_errors": ["Against 15 barriers of small molecules on Ru, Rh, Ir and NiAl, derived from measurements (three are those of functionals that match molecular beams, one of them RPBE), the mean absolute error was 0.41 eV (46% of the mean size) in rev-vdW-DF2, 0.50 (55%) in r²SCAN+rVV10, 0.35 (39%) in optB88-vdW and 0.16 (18%) in RPBE. On average rev-vdW-DF2 put the 7 from the gas 0.56 eV (77%) too low, the 5 splittings on the surface 0.29 eV (31%) too low and the 3 recombinations 0.28 eV (22%) too high. In rev-vdW-DF2, 29 differences between them of over 0.2 eV (0.87 on average) were 58% off, and 86% had the right sign. So rev-vdW-DF2 missed our pass mark (0.2 eV and 25%, with differences under 50% off and 85% right in sign). RPBE met it. Trends between faces are barely tested. No measured case had a halogen, a precursor or a large ligand, or was on Mo or a silicide.", "In all 26 whole reactions that were checked against tabulated enthalpies (of metal halides, carbonyls and RuO₄), all four methods put the way from the gaseous precursor to the film too far uphill, by a mean 1.6 to 1.9 eV a molecule (47% to 57% of the mean size). Their spread doesn't show this error, and how it's shared among the steps is unknown.", "A random 162 steps were searched again on PET-MAD alone, about three times as hard and from another seed. In rev-vdW-DF2 its top was over 0.1 eV lower (about 14% of a typical barrier) in 24, and that much higher in 11. Only 10 of the lower ones were converged saddles that lead to the products, and those were at most 0.5 eV lower.", "As a test of the program alone, VASP made r²SCAN+rVV10 single points on the same structures for 1099 steps of smaller fragments without spin. Its barriers differed from our DFT code's by a mean 0.004 eV (0.6% of their mean size), and by at most 0.03."], "outcome": "The top is a saddle that was converged on DFT's forces, with a negative curvature along its mode. DFT relaxations from its two sides gave the structures before and after it. Those could stop at 0.05 eV/Å, so either may be a shelf and no true minimum.", "top_above_the_reactants_eV": {"rev-vdW-DF2": 0.44, "r²SCAN+rVV10": 0.49, "optB88-vdW": 0.47, "RPBE": 0.34, "range": "0.15 eV, 34% of their mean size (0.05 eV without RPBE)"}, "reaction_energy_eV": {"rev-vdW-DF2": 0.15, "r²SCAN+rVV10": 0.09, "optB88-vdW": 0.2, "RPBE": 0.09, "range": "0.11 eV, 83% of their mean size (0.11 eV without RPBE)", "signs": "agree"}, "rates": {"about": "By transition-state theory, at kT/h over the highest in free energy of the top and the two sides, with no tunnelling, diffusion or count of equivalent paths. Where two fragments meet, a constant is per site, and is to be multiplied by both coverages. The adsorbate's atoms vibrate harmonically on a rigid slab, with imaginary modes and those under 50 cm⁻¹ raised to that, which understates the entropy of what is loosely bound.", "°C": [200, 300, 400], "forward": {"rev-vdW-DF2_zero_point_change_to_the_top_eV": -0.02, "rev-vdW-DF2_prefactor_over_the_top_at_300_°C_per_s": "1.3e+13", "log10_rate_constant_per_s": {"rev-vdW-DF2": [8.5, 9.4, 9.9], "r²SCAN+rVV10": [8.0, 8.9, 9.6], "optB88-vdW": [8.3, 9.2, 9.8], "RPBE": [9.6, 10.2, 10.7], "range": [1.6, 1.3, 1.1], "range_without_RPBE": [0.5, 0.5, 0.3]}}, "backward": {"rev-vdW-DF2_zero_point_change_to_the_top_eV": -0.01, "rev-vdW-DF2_prefactor_over_the_top_at_300_°C_per_s": "9.6e+12", "log10_rate_constant_per_s": {"rev-vdW-DF2": [9.9, 10.5, 10.8], "r²SCAN+rVV10": [8.7, 9.5, 10.0], "optB88-vdW": [10.1, 10.7, 11.0], "RPBE": [10.4, 10.8, 11.2], "range": [1.7, 1.3, 1.2], "range_without_RPBE": [1.4, 1.2, 1.0]}}}, "in_rev-vdW-DF2": {"apart": {"Al(C2H5)F*": "Al to 4 Al and 1 Zr; F to 1 Al", "Al(C2H5)*": "Al to 5 Al", "F*": "F to 2 Al"}, "along_the_path": {"before": {"eV_against_the_top_on_the_structures_mesh": -0.37, "parting_Al1–F9_Å": 1.88, "bonded": "Al to 3 Al and 1 Zr; F to 1 Al"}, "top": {"eV_against_the_top_on_the_structures_mesh": 0.0, "parting_Al1–F9_Å": 3.49, "bonded": "Al to 3 Al and 1 Zr; F to 1 Al"}, "after": {"eV_against_the_top_on_the_structures_mesh": -0.2, "parting_Al1–F9_Å": 3.95, "bonded": "Al to 3 Al and 1 Zr; F to 2 Al"}}, "at_the_top": {"bonds_to_the_slab_Å": {"Al1–Zr(s)": [2.71], "Al1–Al(s)": [2.78, 2.8, 3.11], "F9–Al(s)": [1.73]}, "own_bonds_Å": {"Al1–C2": 1.98, "C2–H3": 1.1, "C2–H4": 1.1, "C2–C5": 1.54, "C5–H6": 1.1, "C5–H7": 1.1, "C5–H8": 1.1}, "bader_charge_e": -0.95, "bader_charges_e": {"Al1": 0.64, "C2": -0.68, "H3": -0.01, "H4": -0.01, "C5": 0.03, "H6": -0.02, "H7": -0.01, "H8": 0.01, "F9": -0.92}, "work_function_eV": {"clean": 4.21, "with_it": 4.28}, "d_band_centre_of_the_bonded_atoms_when_clean_eV": 1.24, "largest_move_of_a_slab_atom_Å": 0.18, "wavenumbers_cm-1": "59i 27 47 64 98 112 134 188 228 273 504 575 590 900 931 978 1162 1209 1367 1388 1448 1455 2917 2928 2952 2982 3004", "structure_Å": "Al1 0.00 0.00 1.17; C2 -0.25 -0.12 3.13; H3 -0.38 0.91 3.51; H4 -1.21 -0.63 3.31; C5 0.90 -0.84 3.85; H6 1.00 -1.88 3.51; H7 0.73 -0.86 4.94; H8 1.87 -0.34 3.68; F9 3.44 0.36 1.63; Zr(s) 0.48 0.25 -1.49; Al(s) 2.92 -0.31 0.13; Al(s) 1.02 -2.34 0.02; Al(s) -2.20 0.83 -0.31"}}, "run_times": ["a search for a fragment's poses with the learned potential PET-MAD (93 atoms): 856 s on 16 vCPUs (AMD EPYC).", "a search for a step's saddles with the learned potential PET-MAD (93 atoms): 1,128 s on 16 vCPUs (Intel Xeon).", "rev-vdW-DF2 search for a saddle and its ends in our DFT code, with the learned potential PET-MAD choosing the steps, 2 runs (93 atoms): 322 to 655 s each on 16 vCPUs (AMD EPYC, Intel Xeon).", "rev-vdW-DF2 relaxation of a slab in our DFT code (84 atoms): 34 s on 16 vCPUs (Intel Xeon).", "rev-vdW-DF2 single point on a slab in our DFT code, with a search for lower electronic states, 3 runs (84 to 93 atoms): 20 to 343 s each on 16 vCPUs (AMD EPYC).", "r²SCAN+rVV10 single point on a slab in our DFT code, with a search for lower electronic states, 2 runs (84 to 93 atoms): 112 to 299 s each on 16 vCPUs (AMD EPYC, Intel Xeon).", "optB88-vdW single point on a slab in our DFT code, with a search for lower electronic states, 2 runs (84 to 93 atoms): 71 to 121 s each on 16 vCPUs (AMD EPYC, Intel Xeon).", "RPBE single point on a slab in our DFT code, with a search for lower electronic states, 2 runs (84 to 93 atoms): 30 to 31 s each on 16 vCPUs (AMD EPYC).", "searches for saddles and their ends with a learned potential, and not DFT (93 atoms): 25 s on one shared H100.", "rev-vdW-DF2 force constants of an adsorbate by finite differences in our DFT code, 2 runs (93 atoms): 444 to 1,014 s each on 16 vCPUs (AMD EPYC, Intel Xeon)."]}